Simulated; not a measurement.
{"formula": "Sr3MoO6", "space_group": "P2_1/c", "property": "refractive index and optical absorption", "method": {"name": "r²SCAN by independent particles, moved to HSE06's gap, without excitons, local fields, phonons or spin–orbit coupling", "program": "dft", "known_error": "In our tests on 54 crystals with direct gaps over 1.2 eV, it missed the refractive index measured below the gap by 3% on average, while Abbe numbers were about a quarter too high, and absorption near the edge was often only half the measured."}, "notes": ["The onsets share the error of HSE06's gap. In our tests on 25 oxides of early transition metals to which it gave 2 to 4 eV, HSE06 missed the measured gap, mostly an edge of absorption, by 0.4 eV on average, and was usually too wide.", "The remaining notes are on the crystal's structure and ground state.", "The gap in r²SCAN is typically 20 to 30% too narrow, by our tests."], "structure": {"cell": {"a": 5.81, "b": 6.068, "c": 10.153, "beta": 124.81}, "sites": [["Sr", "2a", 0, 0, 0], ["Sr", "4e", 0.2601, 0.0533, 0.7455], ["Mo", "2d", 0.5, 0, 0.5], ["O", "4e", 0.1804, 0.0461, 0.2828], ["O", "4e", 0.2761, 0.673, 0.0453], ["O", "4e", 0.3985, 0.237, 0.0645]], "relaxed_in": "r²SCAN", "starting_structure": "a calculated one from the Alexandria database"}, "values": {"refractive_index_at_long_wavelengths": 2.08, "electronic_permittivity": 4.32, "refractive_index_at_589_nm": 2.16, "refractive_index_at_589_nm_by_polarisation": {"at 58° from a": 2.14, "at 23° from c": 2.16, "along b": 2.17}, "birefringence_at_long_wavelengths": 0.021, "birefringence_at_589_nm": 0.025, "abbe_number": 18, "onset_of_direct_absorption_at_1_per_μm_eV": 4.03, "onset_above_band_gap_eV": 0.34, "onset_of_direct_absorption_at_10_per_μm_eV": 4.26, "direct_absorption_at_589_nm_per_μm": 0, "efficiency_of_an_ideal_solar_cell_0.5_μm_thick_by_direct_absorption_percent": 0.0}, "ground_state": {"method": "r²SCAN", "program": "dft", "energy_above_hull_meV_per_atom": 13, "magnetic_order": "none"}, "notes_on_the_results": {"notes": ["Every transition is moved up by 1.02 eV, which makes the least direct gap 3.89 eV, as in HSE06. The band gap in HSE06 is 3.70 eV, and without phonons nothing is absorbed between the two.", "The transition across r²SCAN's least direct gap, at Γ, is forbidden or nearly so: its Kane energy 2|p|²/m is under 0.01 eV. The first transition at that point whose mean Kane energy is 1 eV or more lies 0.63 eV higher.", "Some polarisation reaches 1 per μm at 4.00 eV, and at 4.10 eV all of them do, a spread of 0.10 eV.", "Up to 11 eV, the mean ε₂, smoothed, has peaks of 7.8 at 5.1 eV, 2.6 at 6.3 eV and 5.2 at 8.8 eV.", "The remaining notes are on the crystal's structure and ground state.", "The crystal lies 13 meV per atom above another structure of this formula, one built by analogy with a form of Sr₃WO₆, in space group P1."]}, "run_times": {"this_property": ["HSE06 single point with band energies (20 atoms, 36 k-points, bands at 5 k-points): 2.9 min on 16 vCPUs (Intel Xeon).", "r²SCAN single point with independent-particle optics, 2 runs (20 atoms, 60 k-points): 20 s (1 k-point for the optics, 73 empty bands) and 5.0 min (103 empty bands) on 4 vCPUs (AMD EPYC).", "Together these used 67 vCPU-minutes."]}}